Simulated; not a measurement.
{"formula": "SrSbSe2F", "space_group": "P4/nmm", "property": "Seebeck coefficient against doping and temperature", "of": {"carriers": "electrons"}, "method": {"name": "Boltzmann equation at a constant relaxation time, on HSE06's bands with spin–orbit coupling, as our own script fitted them to its levels and r²SCAN's", "program": "The DFT code and BoltzTraP2 26.3.1", "known_error": "In our tests on five undoped semimetals at 300 K, it had the wrong sign in two, and missed the measured coefficients by 8 to 79 μV/K, while it gave another, Fe₂VAl, a false gap of about 1 eV. In later tests with the DFT code on ScAs and WSi₂, whose bands overlap by over 1 eV, it had the right signs, and missed their small coefficients by up to 7 μV/K. In our tests on 16 doped crystals with gaps under 1 eV in r²SCAN, it missed 66 measured coefficients by 20 μV/K in the median, and nine in ten by under 70."}, "notes": ["BoltzTraP2 interpolated the bands from 542 k-points that symmetry leaves distinct, and misses further points near the edges by about 6 meV.", "Each mass is that of one parabolic band with as many electrons and the same conductivity or Seebeck coefficient. Those are of the electrons alone, and count the undoped crystal's own among them.", "While one sign of carrier conducts, the coefficient depends on how the relaxation time changes with energy, and not on its length. The second set of values has scattering in proportion to the density of states, which in doped crystals missed measurements by more, nearly always falling short, and sometimes had the wrong sign.", "Doping only moves the Fermi level in the static crystal's bands, which is crude at 10²¹ per cm³. Phonon drag and polarons are left out, and whether the crystal can be so doped or so heated isn't calculated.", "The remaining notes are on the crystal's structure and ground state.", "The ground state's two gaps alone don't show whether spin–orbit coupling has inverted the bands."], "caution": "Some of these results are doubtful; see the notes after them.", "structure": {"origin_choice": 2, "cell": {"a": 4.082, "c": 14.319}, "sites": [["Sr", "2c", 0.25, 0.25, 0.099], ["Sb", "2c", 0.25, 0.25, 0.6331], ["Se", "2c", 0.25, 0.25, 0.3894], ["Se", "2c", 0.25, 0.25, 0.8094], ["F", "2a", 0.75, 0.25, 0]], "relaxed_in": "r²SCAN+rVV10", "starting_structure": "a calculated one from the Materials Project"}, "values": {"net_doping_per_cm3": [1e+18, 1e+19, 1e+20, 1e+21], "seebeck_coefficient_microvolt_per_K": {"300 K": [-27, -130, -46, -44], "600 K": [-3, -43, -110, -85], "900 K": [-18, -37, -143, -115]}, "seebeck_coefficient_with_scattering_by_density_of_states_microvolt_per_K": {"300 K": [-2, -97, 1, -21], "600 K": [37, 10, -27, -38], "900 K": [43, 36, -17, -56]}, "seebeck_coefficient_by_axis_microvolt_per_K": {"a": {"300 K": [-26, -130, -46, -44], "600 K": [-3, -42, -110, -85], "900 K": [-18, -37, -143, -115]}, "c": {"300 K": [-79, -120, -40, -26], "600 K": [-62, -86, -98, -62], "900 K": [-80, -92, -131, -84]}}, "conductivity_over_relaxation_time_1e18_per_ohm_m_s": {"300 K": [2.9, 4.6, 20, 140], "600 K": [8.1, 8.3, 20, 140], "900 K": [14, 14, 21, 140]}, "conductivity_over_relaxation_time_by_axis_1e18_per_ohm_m_s": {"a": {"300 K": [4.3, 6.9, 30, 210], "600 K": [12, 12, 29, 210], "900 K": [20, 20, 31, 220]}, "c": {"300 K": [0.014, 0.024, 0.087, 0.32], "600 K": [0.03, 0.033, 0.082, 0.36], "900 K": [0.043, 0.045, 0.079, 0.37]}}, "undoped_seebeck_coefficient_microvolt_per_K": {"300 K": -1, "600 K": 2, "900 K": -15}, "undoped_seebeck_coefficient_with_scattering_by_density_of_states_microvolt_per_K": {"300 K": 19, "600 K": 40, "900 K": 44}, "undoped_seebeck_coefficient_by_axis_microvolt_per_K": {"a": {"300 K": -1, "600 K": 2, "900 K": -15}, "c": {"300 K": -61, "600 K": -58, "900 K": -78}}, "undoped_conductivity_over_relaxation_time_1e18_per_ohm_m_s": {"300 K": 2.9, "600 K": 8.1, "900 K": 14}, "undoped_conductivity_over_relaxation_time_by_axis_1e18_per_ohm_m_s": {"a": {"300 K": 4.3, "600 K": 12, "900 K": 20}, "c": {"300 K": 0.013, "600 K": 0.03, "900 K": 0.043}}, "undoped_carriers_of_each_sign_per_cm3": {"300 K": 3.4e+18, "600 K": 1.4e+19, "900 K": 3.1e+19}, "fermi_level_above_the_conduction_band_bottom_eV": {"300 K": [-0.02, 0.01, 0.14, 0.42], "600 K": [-0.03, -0.01, 0.11, 0.41], "900 K": [-0.04, -0.03, 0.08, 0.39]}, "conductivity_mass_in_electron_masses": {"300 K": [0.068, 0.073, 0.14, 0.2], "600 K": [0.11, 0.11, 0.15, 0.2], "900 K": [0.14, 0.14, 0.16, 0.2]}, "seebeck_mass_in_electron_masses": {"300 K": [0.41, 0.39, 0.33, 1.5], "600 K": [0.4, 0.4, 0.49, 1.5], "900 K": [0.55, 0.56, 0.67, 1.4]}, "highest_power_factor_over_relaxation_time_1e10_W_per_m_K2_s": {"300 K": 28, "600 K": 100, "900 K": 190}, "doping_at_that_power_factor_per_cm3": {"300 K": 1e+21, "600 K": 1e+21, "900 K": 1e+21}, "seebeck_coefficient_at_that_power_factor_microvolt_per_K": {"300 K": -44, "600 K": -85, "900 K": -115}, "with_a_coefficient_of_at_least_100_microvolt_per_K": {"highest_power_factor_over_relaxation_time_1e10_W_per_m_K2_s": {"300 K": 10, "600 K": 72}, "doping_at_that_power_factor_per_cm3": {"300 K": 2e+19, "600 K": 5e+20}, "seebeck_coefficient_at_that_power_factor_microvolt_per_K": {"300 K": -115, "600 K": -100}}, "gap_of_these_bands_eV": 0.06}, "ground_state": {"method": "r²SCAN+rVV10", "program": "dft", "energy_above_hull_meV_per_atom": 0, "magnetic_order": "none"}, "notes_on_the_results": {"notes": ["The bands are r²SCAN's, corrected by a fit to HSE06's own levels at 48 k-points. Near the edges the fit misses a point that is left out of it by about 14 meV, on average.", "The bands have a gap of 0.06 eV, against a gap of 0.04 eV in r²SCAN with spin–orbit coupling. A narrow gap or an overlap can change much with the method, and these results with it. HSE06 was made self-consistent on a thin k-mesh, which can widen a narrow gap by about 0.05 eV.", "Within 0.3 eV of their bottom, the conduction bands have minima at a point near k = (0.48, 0, 0.47) (4 valleys). Here k is in the reciprocal axes of the conventional cell. Valleys with a barrier of under 15 meV between them count as one.", "If the real crystal has a gap, even HSE06 may leave it too narrow or closed, since the structure was relaxed without one, which can move the bonds that set it.", "The undoped crystal's own electrons and holes change the coefficient by 10 μV/K or more up to 10¹⁹ per cm³ at 300 K, up to 10¹⁹ at 600 K and up to 10²⁰ at 900 K, and the second set's often at heavier doping and lower temperature too. Those values hang on the gap, and on giving electrons and holes the same relaxation time.", "The undoped values hang on the gap, and the coefficient above all on the assumption that electrons and holes have the same relaxation time. At 300 and 900 K the two sets disagree even in its sign, so the bands alone don't settle it.", "The values without an axis are for grains of all orientations side by side. It can conduct under 5% as well along c as it does at best, so the coefficient there is of little use, and a few carriers of the other sign can set it.", "The highest power factor is sought among the dopings of 10¹⁷ to 10²¹ per cm³ that give the coefficient the carriers' own sign, and leave the Fermi level within 0.5 eV of the gap. At 300, 600 and 900 K it is still rising at one of those limits. At 300 and 600 K its coefficient is under 100 μV/K in size, so the carriers' own conduction of heat would leave a poor thermoelectric.", "The remaining notes are on the crystal's structure and ground state.", "The ground state's bands, in r²SCAN+rVV10, touch or overlap only slightly, and that functional can close a real gap."]}, "run_times": {"this_property": ["r²SCAN single point, 2 runs (10 atoms): 8 s (36 k-points) and 18 s (243 k-points) on 4 vCPUs (AMD EPYC).", "r²SCAN single point with band energies, 4 runs (10 atoms, 128 k-points): from 14 s (bands at 31 k-points) to 30 s (bands at 80 k-points) on 4 vCPUs (AMD EPYC), summing to 89 s.", "r²SCAN single point with band energies (10 atoms, 128 k-points, bands at 315 k-points): 16 s on 16 vCPUs (AMD EPYC).", "r²SCAN+SOC single point with band energies, 9 runs (10 atoms, 72 k-points): from 12 s (bands at 6 k-points) to 37 s (bands at 108 k-points) on 16 vCPUs (AMD EPYC), summing to 4.2 min.", "r²SCAN+SOC single point with band energies (10 atoms, 72 k-points, bands at 3 k-points): 32 s on 4 vCPUs (AMD EPYC).", "Gaussian-process model of a hybrid's correction to the bands, 4 runs: 2 s each on 4 vCPUs (Intel Xeon), summing to 8 s.", "HSE06+SOC single point with band energies, 3 runs (10 atoms, 16 k-points, light settings): from 1.9 min (bands at 12 k-points) to 2.8 min (bands at 18 k-points) on 16 vCPUs (AMD EPYC), summing to 6.8 min.", "BoltzTraP2, band interpolation and Boltzmann transport (10 atoms, 6 bands, 542 irreducible k-points): 18 s on 4 vCPUs (Intel Xeon).", "BoltzTraP2, band interpolation and search for valleys (10 atoms, 6 bands, 542 irreducible k-points): 17 s on 4 vCPUs (Intel Xeon).", "Together these used 3.2 vCPU-hours."]}}